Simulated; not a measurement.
{"formula": "SrB4Se7", "space_group": "Pmn2_1", "property": "relaxed structure and formation energy", "method": {"name": "r²SCAN", "program": "dft", "known_error": "On compounds other than oxides and halides in our tests, it missed measured formation enthalpies by 0.06 eV per atom and volumes by 1.6% on average. Its competing phases and elements may have used any of our builds. Put on one zero, their energies agreed within 0.13 meV per atom in nine of ten, but about one magnetic run in fifty ended in another state."}, "notes": ["A learned potential took the relaxation's first steps, and DFT finished it. No distortion of lower symmetry was looked for, except any that an order of spins or orbitals brings, so the crystal may be unstable against one.", "The hull is built from a list of measured and predicted phases of these elements, in the same method. Most of those were relaxed by a learned potential and then loosely by DFT, which in a few left the potential's cell as it was.", "A label such as B1 counts that element's sites, in the structure's order.", "Our list of phases has no other structure of this formula, so none was compared.", "The gap in r²SCAN is typically 20 to 30% too narrow, by our tests."], "structure": {"cell": {"a": 14.033, "b": 5.852, "c": 5.651}, "sites": [["Sr", "2a", 0, 0.1827, 0], ["B", "4b", 0.1233, 0.6714, 0.3866], ["B", "4b", 0.2479, 0.1746, 0.404], ["Se", "2a", 0, 0.8257, 0.5067], ["Se", "4b", 0.1227, 0.3334, 0.483], ["Se", "4b", 0.1237, 0.7122, 0.024], ["Se", "4b", 0.2429, 0.8363, 0.524]], "relaxed_in": "r²SCAN", "before_relaxation": {"source": "a calculated one from the Alexandria database", "space_group": "Pmn2_1", "cell": {"a": 14.117, "b": 5.882, "c": 5.68}, "sites": [["Sr", "2a", 0, 0.1822, 0], ["B", "4b", 0.1233, 0.6716, 0.3819], ["B", "4b", 0.2479, 0.174, 0.3991], ["Se", "2a", 0, 0.8253, 0.503], ["Se", "4b", 0.1224, 0.3328, 0.4773], ["Se", "4b", 0.1233, 0.7145, 0.0191], ["Se", "4b", 0.243, 0.8357, 0.519]]}}, "values": {"formation_energy_eV_per_atom": -0.532, "energy_above_hull_meV_per_atom": 40, "cohesive_energy_eV_per_atom": 4.22, "band_gap_eV": 2.63, "gap_is_direct": false, "least_direct_gap_eV": 2.67, "density_g_per_cm3": 4.89, "volume_Å3_per_atom": 19.34, "magnetic_order": "none", "dimensions_of_bonding": 3, "is_polar": true, "nearest_neighbours_Å": {"B–Se": 2.04, "Sr–Se": 3.26}, "neighbours": {"Sr": "12 Se at 3.26 to 3.61 Å [SrSe₁₂ anticuboctahedron]", "B1 and B2": "4 Se at 2.04 to 2.15 Å", "Se1, Se2 and Se3": "2 B at 2.04 to 2.07 Å (112 to 114° apart) and 2 Sr at 3.26 to 3.55 Å", "Se4": "3 B (2 at 2.09 and 1 at 2.15 Å) and 1 Sr at 3.61 Å"}, "shortest_distances_of_other_pairs_Å": {"Sr–B": 3.99}, "lowest_mixture_of_other_formulas": [{"formula": "BSe2", "space_group": "P2_1/c", "share_of_atoms": 0.5, "formation_energy_eV_per_atom": -0.194, "structure_is_from": "the Materials Project"}, {"formula": "BSe", "space_group": "C2/m", "share_of_atoms": 0.333, "formation_energy_eV_per_atom": -0.238, "structure_is_from": "our own calculations"}, {"formula": "SrSe", "space_group": "Fm-3m", "share_of_atoms": 0.167, "formation_energy_eV_per_atom": -2.376, "structure_is_from": "the Materials Project"}], "energy_above_that_mixture_meV_per_atom": 40}, "notes_on_the_results": {"notes": ["Through its 12 Se, Sr shares faces with 2 Sr, edges with 2 Sr and 8 B, and corners with 10 B. Through its 4 Se, B1 shares edges with 2 Sr, and corners with 3 Sr and 5 B (B–Se–B 110 to 114°). Through its 4 Se, B2 shares edges with 2 Sr, and corners with 2 Sr and 6 B (B–Se–B 110 to 114°).", "The formation energy is relative to fcc Sr (ferromagnetic in r²SCAN, unlike the real metal; the moments lower that metal by about 8 meV per Sr atom), α-rhombohedral B and trigonal Se.", "No moments survive from a start with parallel spins.", "The band gap is indirect, from Γ to a point near k = (0, 0.5, 0.4). The least direct gap lies at Γ. Here k is in the reciprocal axes of the conventional cell."]}, "run_times": {"relaxation_and_ground_state": ["The learned potential PET-MAD, first guess at the structure, which DFT may not use (24 atoms): 22 s on 4 vCPUs (AMD EPYC).", "r²SCAN single point, 2 runs (24 atoms): 29 s (18 k-points, spin-polarised) and 38 s (80 k-points) on 4 vCPUs (AMD EPYC).", "r²SCAN relaxation (24 atoms, 18 k-points, 8 steps): 13 s on 16 vCPUs (AMD EPYC).", "r²SCAN single point with band energies, 2 runs (24 atoms, 18 k-points): 22 s (bands at 39 k-points) and 23 s (bands at 48 k-points) on 16 vCPUs (AMD EPYC).", "Together these used 21 vCPU-minutes."]}}